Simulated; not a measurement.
{"formula": "La6CoRuSn2", "space_group": "I4/mmm", "property": "Mössbauer parameters", "of": {"nucleus": "119Sn"}, "method": {"name": "r²SCAN", "program": "dft", "known_error": "In our tests its isomer shifts missed 27 measured ones by 0.12 mm/s on average, and its splittings were typically a quarter off, and too large for tin(II)."}, "notes": ["The parameters are for atoms at rest. Velocities are for the γ ray of 23.87 keV. The splitting has the sign of eQVzz, for the excited level's tabulated quadrupole moment Q of −132 mb (Stone, IAEA, INDC(NDS)-0833, 2021).", "The isomer shift is against CaSnO₃ or SnO₂, from the density at the nucleus by a straight line that is fitted to the measured shifts of 27 sites. How well it ranks similar crystals hasn't been tested.", "Spin–orbit coupling is left out, which can move the gradients at and beside Sn. In our tests it moved some heavy elements' by next to nothing, and Bi's in Bi₂Se₃ by over half.", "The remaining notes are on the crystal's structure and ground state.", "r²SCAN puts the magnetic metals Cr, Fe and Co too low in energy beside many of their compounds, so one that has been made can seem unstable, most of all where that element is among its competing phases."], "structure": {"cell": {"a": 7.595, "c": 10.631}, "sites": [["La", "4e", 0, 0, 0.2432], ["La", "8h", 0.2481, 0.2481, 0], ["Co", "2a", 0, 0, 0], ["Ru", "2b", 0, 0, 0.5], ["Sn", "4d", 0, 0.5, 0.25]], "relaxed_in": "r²SCAN", "starting_structure": "a calculated one from the Alexandria database"}, "values": {"sites": {"Sn": {"isomer_shift_mm_per_s": 1.82, "quadrupole_splitting_mm_per_s": 0.05, "Vzz_1e21_V_per_m2": -0.62, "asymmetry": 0, "Vzz_axis": "along c"}}}, "ground_state": {"method": "r²SCAN", "program": "dft", "energy_above_hull_meV_per_atom": 68, "magnetic_order": "none"}, "notes_on_the_results": {"notes": ["At Sn, a coarser mesh of k-points changes the quadrupole splitting by 0.01 mm/s.", "By Löwdin's projections, Sn's valence shell holds 1.48 s and 3.25 p electrons, of which the p orbital along the axis of Vzz holds 1.09 electrons, and the two across it 1.08 each on average. These counts move charge from anions to cations, so they compare only between sites with like neighbours, and to about 0.03 electron. In our tests an imbalance of under 0.2 electron followed the gradient poorly. In a few test crystals an s electron was worth about +3.6 mm/s of shift, and a p electron −0.4."]}, "run_times": {"this_property": ["r²SCAN single point with electric field gradients, 2 runs (10 atoms): 25 s (11×11×11 k-mesh) and 29 s (600 k-points) on 16 vCPUs.", "r²SCAN single point (10 atoms, 7×7×7 k-mesh): 38 s on 4 vCPUs (AMD EPYC).", "Together these used 17 vCPU-minutes."]}}